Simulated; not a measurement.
{"formula": "ScW2Fe9", "space_group": "R-3m", "property": "relaxed structure and formation energy", "method": {"name": "r²SCAN", "program": "dft", "known_error": "On magnetic metals in our tests, it missed measured formation enthalpies by 0.08 eV per atom and volumes by 2% on average. Its competing phases and elements may have used any of our builds. Put on one zero, their energies agreed within 0.13 meV per atom in nine of ten, but about one magnetic run in fifty ended in another state."}, "notes": ["A learned potential took the relaxation's first steps, and DFT finished it. No distortion of lower symmetry was looked for, except any that an order of spins or orbitals brings, so the crystal may be unstable against one.", "The values with spin–orbit coupling rest on a further run, with no atom moved and the spins started along c. All the others leave it out.", "The hull is built from a list of measured and predicted phases of these elements, in the same method. Most of those were relaxed by a learned potential and then loosely by DFT, which in a few left the potential's cell as it was.", "In our tests the cohesive energies of 22 transition metals missed by 0.4 eV per atom on average, and a compound carries its elements' errors in proportion.", "The states at the Fermi level are averaged over about 0.1 eV.", "A label such as Fe1 counts that element's sites, in the structure's order.", "The formation energy is relative to hcp Sc (ferromagnetic in r²SCAN, unlike the real metal; the moments lower that metal by about 40 meV per Sc atom), bcc W and ferromagnetic bcc Fe.", "Our list of phases has no other structure of this formula, so none was compared.", "r²SCAN puts the magnetic metals Cr, Fe and Co too low in energy beside many of their compounds, so one that has been made can seem unstable, most of all where that element is among its competing phases. In our tests, the formation energies of CoSb, Co₂P, Zr₂Co, HfCo₂, FeGe, FeSi and Cr₃Si lay about 0.1 to 0.2 eV per atom above measured ones, but those of Pt's alloys with Cr or Fe (CrPt₃, FePt, FePt₃ and Fe₃Pt) lay about as far below.", "r²SCAN can give a metal moments that are too large, or that the real one lacks, and can choose the wrong order."], "structure": {"cell": {"a": 4.81, "c": 23.628}, "sites": [["Sc", "3a", 0, 0, 0], ["W", "6c", 0, 0, 0.1475], ["Fe", "3b", 0, 0, 0.5], ["Fe", "6c", 0, 0, 0.3332], ["Fe", "18h", 0.1654, 0.8346, 0.2479]], "relaxed_in": "r²SCAN", "before_relaxation": {"source": "a calculated one from the Alexandria database", "space_group": "R-3m", "cell": {"a": 4.755, "c": 23.36}, "sites": [["Sc", "3a", 0, 0, 0], ["W", "6c", 0, 0, 0.1434], ["Fe", "3b", 0, 0, 0.5], ["Fe", "6c", 0, 0, 0.3337], ["Fe", "18h", 0.164, 0.836, 0.2467]]}}, "values": {"formation_energy_eV_per_atom": 0.087, "energy_above_hull_meV_per_atom": 130, "cohesive_energy_eV_per_atom": 5.08, "band_gap_eV": 0.0, "states_at_fermi_level_per_eV_per_atom": 0.55, "unenhanced_sommerfeld_coefficient_mJ_per_K2_per_mol_of_atoms": 1.3, "density_g_per_cm3": 9.63, "volume_Å3_per_atom": 13.15, "magnetic_order": "ferromagnetic", "kind_of_order_is_decided_in_this_method": true, "net_moment_μB_per_formula_unit": 20.11, "formation_energy_with_spin_orbit_eV_per_atom": 0.091, "band_gap_with_spin_orbit_eV": 0.0, "states_at_fermi_level_with_spin_orbit_per_eV_per_atom": 0.57, "dimensions_of_bonding": 3, "is_polar": false, "nearest_neighbours_Å": {"Fe–Fe": 2.38, "W–Fe": 2.74, "Sc–Fe": 2.78}, "neighbours": {"Sc": "18 Fe (6 at 2.78 and 12 at 3.14 Å) and 2 W at 3.49 Å", "W": "12 Fe (3 at 2.74, 3 at 2.81 and 6 at 2.82 Å), 3 W at 2.92 Å and 1 Sc at 3.49 Å", "Fe1": "6 Fe at 2.38 Å and 6 W at 2.81 Å [icosahedron]", "Fe2": "9 Fe (3 at 2.44, 3 at 2.46 and 3 at 2.78 Å) and 3 Sc at 2.78 Å", "Fe3": "7 Fe at 2.38 to 2.46 Å, 3 W (1 at 2.74 and 2 at 2.82 Å) and 2 Sc at 3.14 Å [icosahedron]"}, "lowest_mixture_of_other_formulas": [{"formula": "Fe", "share_of_atoms": 0.431}, {"formula": "Sc6Fe23", "space_group": "Fm-3m", "share_of_atoms": 0.403, "formation_energy_eV_per_atom": -0.105, "structure_is_by_analogy": true}, {"formula": "W", "share_of_atoms": 0.167}], "energy_above_that_mixture_meV_per_atom": 130}, "run_times": {"relaxation_and_ground_state": ["The learned potential PET-OMat, first guess at the structure, which DFT may not use (12 atoms): 10 s on 4 vCPUs (AMD EPYC).", "r²SCAN single point, 3 runs (12 atoms, spin-polarised): from 32 s to 70 s (both of those: 256 k-points, light settings) on 4 vCPUs, summing to 2.3 min.", "r²SCAN relaxation, 3 runs (12 atoms, 256 k-points, spin-polarised): from 28 s to 60 s (both of those: 6 steps) on 16 vCPUs (Intel Xeon), summing to 2.0 min.", "r²SCAN single point, 12 runs (12 atoms, 256 k-points, light settings): from 7 s to 74 s (spin-polarised) on 4 vCPUs, summing to 7.3 min.", "r²SCAN single point, 8 runs (spin-polarised): from 18 s to 49 s (both of those: 24 atoms, 128 k-points, light settings) on 16 vCPUs (Intel Xeon), summing to 3.5 min.", "r²SCAN single point with band energies (12 atoms, 500 k-points, bands at 154 k-points, spin-polarised): 45 s on 16 vCPUs (Intel Xeon).", "r²SCAN single point with density of states (12 atoms, 108 k-points, 864-point k-mesh for the density of states, spin-polarised): 18 s on 16 vCPUs (Intel Xeon).", "r²SCAN+SOC single point with density of states (12 atoms, 108 k-points, 864-point k-mesh for the density of states): 41 s on 16 vCPUs (Intel Xeon).", "Together these used 2.6 vCPU-hours."]}}